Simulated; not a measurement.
{"formula": "MgFeAlCr3O8", "space_group": "P1", "property": "orbital make-up of the electronic states", "method": {"name": "r²SCAN+U (U = 2.5 eV on Fe and 1 eV on Cr), with Löwdin's projections of the states", "program": "our DFT code", "known_error": "In our tests on eleven compounds of Cr to Ni, VASP's U, which acts on other orbitals than our DFT code's, gave the d states 1 to 9 points more of the valence edge, in one made the lowest empty state another band's, and moved the d states' centre up by up to 0.4 eV and the anion's p down by up to 0.6 in the five where those were compared, while another choice of orbitals often changes a share by 10 to 60% of itself."}, "notes": ["Our DFT code projects the states on free atoms' orbitals, made orthogonal by Löwdin's method, and our own script averages over energy, so counts and shares are approximate.", "A shell's centre is the mean energy of the middle 80% of its filled states, over all its element's atoms, and its marks are the means around their 10% and 90% points. Its count includes its share of the bonds, so a formally empty shell has one too.", "What a shell has below the lowest energy that is counted, as in the 2s bands of N, O and F, is left out, so its count can be short.", "Energies are from the valence-band top, and states are counted down to −12 eV. A shell may have gaps between its marks, so its centre is a mean and needn't be a level. Weight in a distant band can pull a mark far out, and the centre too.", "The U lowers the filled states of the shell that it acts on and raises the empty ones, so these figures depend on its size.", "The shares of the highest filled and the lowest empty state are means over any states that are degenerate with them. Those within 0.3 eV can differ, since a flatter band nearby can outweigh that state.", "The rest of the states lies in shells that aren't named, such as most elements' outer s, or in no orbital, as between the atoms. Most metals' empty p shells aren't projected on, so their neighbours' counts and shares take in part of that weight.", "The remaining notes are on the crystal's structure and ground state.", "In our tests on oxides, the gap in r²SCAN with a U missed measured ones by 0.5 eV on average, and was about as often too wide as too narrow.", "r²SCAN+U can choose the wrong magnetic order, or give one to a crystal that really has none.", "With a U, an order of the d orbitals can distort a crystal far more than it really does."], "caution": "The crystal's structure or ground state is in some doubt; see the notes after the results.", "structure": {"cell": {"a": 5.839, "b": 5.862, "c": 5.866, "alpha": 60.04, "beta": 60.52, "gamma": 89.72}, "sites": [["Mg", "1a", 0, 0, 0], ["Fe", "1a", 0.2434, 0.7534, 0.499], ["Al", "1a", 0.6239, 0.3755, 0.2494], ["Cr", "1a", 0.1236, 0.3758, 0.2487], ["Cr", "1a", 0.6241, 0.8767, 0.7475], ["Cr", "1a", 0.6258, 0.374, 0.746], ["O", "1a", 0.3842, 0.611, 0.777], ["O", "1a", 0.3951, 0.611, 0.2221], ["O", "1a", 0.3972, 0.1678, 0.2205], ["O", "1a", 0.4101, 0.1461, 0.7083], ["O", "1a", 0.8322, 0.603, 0.7901], ["O", "1a", 0.8539, 0.5895, 0.2683], ["O", "1a", 0.8551, 0.1419, 0.2699], ["O", "1a", 0.868, 0.1361, 0.7221]], "relaxed_in": "r²SCAN+U (U = 2.5 eV on Fe and 1 eV on Cr)", "starting_structure": "a calculated one from the Materials Project"}, "values": {"filled_shells": {"Fe 3d": {"electrons_per_atom": 6.2, "centre_eV": -3.5, "lower_mark_eV": -6.3, "upper_mark_eV": -0.4}, "Al 3p": {"electrons_per_atom": 0.6, "centre_eV": -5.74, "lower_mark_eV": -6.7, "upper_mark_eV": -3.0}, "Cr 3d": {"electrons_per_atom": 4.1, "centre_eV": -2.93, "lower_mark_eV": -6.3, "upper_mark_eV": -1.1}, "O 2p": {"electrons_per_atom": 5.1, "centre_eV": -4.48, "lower_mark_eV": -6.6, "upper_mark_eV": -2.3}}, "shares_within_0.3_eV_of_the_valence_band_top_percent": {"Fe 3d": 82, "O 2p": 11, "Cr 3d": 5, "the rest": 1}, "shares_within_0.3_eV_of_the_conduction_band_bottom_percent": {"Cr 3d": 55, "Fe 3d": 23, "O 2p": 12, "Al 3p": 1, "the rest": 10}, "shares_of_the_highest_filled_state_percent": {"Fe 3d": 80, "O 2p": 13, "Cr 3d": 6, "the rest": 1}, "shares_of_the_lowest_empty_state_percent": {"Cr 3d": 63, "Fe 3d": 10, "O 2p": 9, "Al 3p": 2, "the rest": 16}}, "ground_state": {"method": "r²SCAN+U", "program": "our DFT code", "energy_above_hull_meV_per_atom": 4, "magnetic_order": "antiferromagnetic"}, "notes_on_the_results": {"notes": ["The remaining notes are on the crystal's structure and ground state.", "The crystal's structure is within 0.1 Å of space group R3m.", "The crystal's relaxation began in space group R3m with 14 atoms in the primitive cell, and didn't keep that symmetry.", "In rougher runs, whose k-points may differ, another magnetic order lies only 1.9 meV per Fe or Cr atom above the one that is given, and has a gap in r²SCAN+U that is about 0.3 eV narrower.", "The electrons with a U may settle in several states, and this is the lowest that a search found in this cell."]}, "run_times": {"this_property": ["Our DFT code, r²SCAN+U single point with density of states (28 atoms, 75 k-points, 792-point k-mesh for the density of states, spin-polarised): 7.8 min on 16 vCPUs (AMD EPYC)."]}}